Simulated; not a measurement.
{"formula": "Zr2Pt2GaSb", "space_group": "I-42d", "property": "orbital make-up of the electronic states", "method": {"name": "r²SCAN, with Löwdin's projections of the states", "program": "our DFT code", "known_error": "In our tests on 61 crystals, our DFT code and VASP agreed within 0.05 eV on a centre and 1 point on a share nine times in ten, but another choice of orbitals often changes a share by 10 to 60% of itself, and typically moves a centre by 0.1 eV, or by 0.3 for an early metal's d and 0.7 for a metal's p."}, "notes": ["Our DFT code projects the states on free atoms' orbitals, made orthogonal by Löwdin's method, and our own script averages over energy, so counts and shares are approximate.", "A shell's centre is the mean energy of the middle 80% of its filled states, over all its element's atoms, and its marks are the means around their 10% and 90% points. Its count includes its share of the bonds, so a formally empty shell has one too.", "Energies are from the valence-band top, and states are counted down to −12 eV, or −17 for Zr 4d, Ga 4s, Ga 4p, Sb 5s and Sb 5p. A shell may have gaps between its marks, so its centre is a mean and needn't be a level. Weight in a distant band can pull a mark far out, and the centre too.", "The shares of the highest filled and the lowest empty state are means over any states that are degenerate with them. Those within 0.3 eV can differ, since a flatter band nearby can outweigh that state.", "The rest of the states lies in shells that aren't named, such as most elements' outer s, or in no orbital, as between the atoms. Most metals' empty p shells aren't projected on, so their neighbours' counts and shares take in part of that weight.", "These states are calculated without spin–orbit coupling, which would split Pt 5d and Sb 5p.", "The remaining notes are on the crystal's structure and ground state.", "In an intermetallic compound, boride, carbide or silicide of a transition metal, the gap in r²SCAN can be too wide as well as too narrow.", "With spin–orbit coupling a gap in r²SCAN is usually too narrow, so it needn't be nearer the real one than the gap without."], "values": {"filled_shells": {"Zr 4d": {"electrons_per_atom": 3.0, "centre_eV": -2.27, "lower_mark_eV": -5.7, "upper_mark_eV": -0.3}, "Pt 5d": {"electrons_per_atom": 8.8, "centre_eV": -3.88, "lower_mark_eV": -5.2, "upper_mark_eV": -2.5}, "Ga 4s": {"electrons_per_atom": 1.2, "centre_eV": -6.2, "lower_mark_eV": -7.6, "upper_mark_eV": -2.2}, "Ga 4p": {"electrons_per_atom": 2.5, "centre_eV": -2.09, "lower_mark_eV": -5.0, "upper_mark_eV": -0.3}, "Sb 5s": {"electrons_per_atom": 1.5, "centre_eV": -10.04, "lower_mark_eV": -10.9, "upper_mark_eV": -4.2}, "Sb 5p": {"electrons_per_atom": 3.6, "centre_eV": -3.5, "lower_mark_eV": -5.7, "upper_mark_eV": -0.8}}, "shares_within_0.3_eV_of_the_valence_band_top_percent": {"Zr 4d": 61, "Ga 4p": 23, "Pt 5d": 5, "Sb 5p": 2, "the rest": 7}, "shares_within_0.3_eV_of_the_conduction_band_bottom_percent": {"Zr 4d": 51, "Pt 5d": 23, "Ga 4p": 13, "Sb 5p": 8, "the rest": 4}, "shares_of_the_highest_filled_state_percent": {"Zr 4d": 80, "Ga 4p": 10, "Pt 5d": 3, "the rest": 7}, "shares_of_the_lowest_empty_state_percent": {"Zr 4d": 46, "Pt 5d": 27, "Ga 4p": 17, "Sb 5p": 7, "the rest": 4}}, "structure": {"cell": {"a": 6.292, "c": 12.567}, "sites": [["Zr", "8c", 0, 0, 0.2446], ["Pt", "8d", 0.2443, 0.25, 0.125], ["Ga", "4a", 0, 0, 0], ["Sb", "4b", 0, 0, 0.5]], "relaxed_in": "r²SCAN", "starting_structure": "a calculated one from the Open Quantum Materials Database"}, "ground_state": {"method": "r²SCAN", "program": "our DFT code", "energy_above_hull_meV_per_atom": 0, "magnetic_order": "none"}, "run_times": {"this_property": ["Our DFT code, r²SCAN single point with density of states (12 atoms, 5×5×5 k-mesh, 10×10×10 k-mesh for the density of states): 35 s on 16 vCPUs (AMD EPYC)."]}}